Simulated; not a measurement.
{"formula": "La3Zn3Al", "space_group": "C2/m", "property": "optical response and colour of a metal", "method": {"name": "r²SCAN", "program": "dft", "known_error": "In our tests on 21 metals, its reflectance near 633 nm missed the measured one by 4 percentage points in the median, but by 19 to 28 in copper, TiN and AuAl₂, and in an earlier test by 38 in VN."}, "notes": ["The spectrum is that of independent particles, without local fields or spin–orbit coupling. The free electrons' damping isn't calculated, but taken as 0.1 eV. The transitions between bands are smeared by 0.1 eV, and their lifetimes, which would smooth peaks and dips, are left out.", "A reflectance is a flat surface's at normal incidence, and the colour is that of its mirror reflection in daylight. They and ε are means over polarisations. The film is free-standing and has that mean ε, and the sunlight is AM1.5G. The sphere is far smaller than the wavelength, and a value for a range is a mean over photon energy.", "r²SCAN misplaces the f levels of La, so the transitions from or to them are unreliable.", "The lowest plasmon is taken as the first energy at which ε₁ rises through zero with an ε₂ under 2, or under 5 if that zero is sharp. The strongest peak of energy loss can lie far higher. Over 8 eV ε₁ often grazes zero, so the plasmon can be many eV wide, and another zero could have counted. Its energy hasn't been tested against measurement."], "structure": {"cell": {"a": 10.631, "b": 4.704, "c": 15.114, "beta": 109.62}, "sites": [["La", "4i", 0.0481, 0, 0.3867], ["La", "4i", 0.1077, 0, 0.9219], ["La", "4i", 0.2717, 0, 0.2313], ["Zn", "4i", 0.37, 0, 0.4634], ["Zn", "4i", 0.4026, 0, 0.9239], ["Zn", "4i", 0.4307, 0, 0.7663], ["Al", "4i", 0.2476, 0, 0.6028]], "relaxed_in": "r²SCAN", "starting_structure": "a calculated one from the Alexandria database"}, "values": {"unscreened_plasma_energy_of_free_electrons_eV": 1.97, "least_unscreened_plasma_energy_over_polarisations_eV": 1.81, "polarisation_of_plasmon_and_onset": "in the direction in which the crystal conducts best", "lowest_plasmon_eV": 11.94, "interband_onset_eV": null, "reflectance_percent": {"450 nm": 60, "550 nm": 62, "633 nm": 60, "650 nm": 60}, "permittivity_at_633_nm": {"ε1": -4.8, "ε2": 22}, "interband_ε2": {"0.5 eV": 78, "0.75 eV": 61, "1 eV": 41, "1.25 eV": 35, "1.5 eV": 29, "2 eV": 22, "3 eV": 8.8, "5 eV": 5.9}, "plasmonic_quality_−ε1/ε2_at_633_nm": 0.21, "colour_CIELAB": {"L*": 83, "a*": -2, "b*": 1, "C*": 2}, "sunlight_absorbed_by_an_opaque_piece_percent": 38, "daylight_through_a_10_nm_film_percent": 22, "width_of_hyperbolic_range_eV": 0.0, "absorption_of_a_small_sphere_in_water_um2_per_um3": {"400 to 700 nm": 19, "700 to 1350 nm": 4.6}, "mean_interband_ε2_from_800_to_2500_nm": 47}, "ground_state": {"method": "r²SCAN", "program": "dft", "energy_above_hull_meV_per_atom": 31, "magnetic_order": "none"}, "notes_on_the_results": {"notes": ["The free electrons' plasma energy is 1.97 eV (2.1 at 31° from a, 2.0 along b and 1.8 at 51° from c). The plasmon is given for light polarised in the direction in which the crystal conducts best. That polarisation's ε₁ first rises through zero at 0.15 eV, but with an ε₂ of 208 that is too damped to count as a plasmon. The lowest zero that is sharp, or has little loss, is the plasmon at 11.94 eV.", "For light polarised in the direction in which the crystal conducts best, the ε₂ of the transitions between bands is already over 1 at 0.3 eV, the lowest energy that is looked at, so no onset is given. A clear window, in which it stays under 1 just above the plasmon, is looked for only where the plasmon lies under 5 eV.", "At 633 nm, depending on the polarisation, the reflectance runs from 56 to 63%, a contrast of 7 points.", "The absorption of a small sphere of it in water has no strong, clear peak between 0.5 and 5 eV, but rises to 91 μm² per μm³ by 5 eV. The sphere's plasmon needs ε₁ near −3.5 and a small ε₂.", "From 0.71 eV to 1.29 eV, ε₁ is negative for one polarisation and positive for another, and that is the widest of several such stretches. But to count as hyperbolic it has to be larger in size than ε₂ in both, and no such range is 0.05 eV wide. Within that stretch it comes nearest at 1.03 eV, where ε is −12 + 40i at 47° from c and 6.1 + 37i along b."]}, "run_times": {"this_property": ["r²SCAN single point with independent-particle optics (14 atoms, 189 k-points, 244 bands, k·p interpolation between the k-points): 2.1 min on 16 vCPUs (Intel Xeon)."]}}